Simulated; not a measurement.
{"formula": "HgAsO3", "space_group": "P-31m", "property": "phonon spectrum", "method": {"name": "harmonic phonons by finite displacements in r²SCAN", "program": "The DFT code for the forces and phonopy 4.13 for the interpolation, with our own scripts for the force constants and sums", "known_error": "In our tests of r²SCAN on insulators without moments, the highest optical frequency at Γ, without any longitudinal shift, was typically 1.3% from the measured one (91 crystals) and the entropy at 298 K 1.2% (62), with nine in ten within about 6 and 4%, but one soft polar mode was 30% too low."}, "notes": ["The force constants are from frozen waves at 4 distinct wavevectors, on a superlattice that is at least 9 Å across.", "The LO–TO splitting is from Born charges and ε∞ found by perturbation theory with r²SCAN.", "The optical frequencies at Γ are without the shift of the longitudinal modes.", "On a superlattice under 10 Å across the displacements may be off by 5% or more, since it has few of the long waves on which they rest.", "The sums over the modes are given whether or not the crystal survives to each temperature, and leave out anharmonicity and thermal expansion.", "An instability between the calculated wavevectors could be missed, as could a weak one to a uniform strain.", "The Debye temperature is that of a Debye spectrum with the same mean frequency, and can lie far from the usual one, which rests on the sound waves.", "The dispersion's lines are in the reciprocal axes of the conventional cell, and run from Γ up to the wave that doubles the primitive cell. A point with * is interpolated, which is least sure for the lowest branches, and can make a real mode imaginary. At ζ = 0 the longitudinal modes have their shift for that direction. On a superlattice under 10 Å across, a low mode with * can be off by half or more, as one was in our test of HfVGe.", "The values leave out spin–orbit coupling.", "The remaining notes are on the crystal's structure and ground state.", "The gap in r²SCAN is typically 20 to 30% too narrow, by our tests."], "structure": {"cell": {"a": 4.861, "c": 7.677}, "sites": [["Hg", "2e", 0, 0, 0.3335], ["As", "2c", "1/3", "2/3", 0], ["O", "6k", 0.3783, 0, 0.1335]], "relaxed_in": "r²SCAN", "starting_structure": "a calculated one from the Materials Project"}, "values": {"has_imaginary_modes": false, "highest_frequency_cm-1": 762, "optical_frequencies_at_gamma_cm-1": [30, 30, 71, 71, 110, 192, 202, 255, 255, 327, 355, 355, 370, 403, 403, 516, 516, 521, 521, 586, 586, 642, 655, 700, 731, 744, 744], "highest_longitudinal_frequency_at_gamma_cm-1": 754, "frequencies_at_zone_boundary_cm-1": {"A": [12, 12, 41, 41, 66, 66, 98, 99, 194, 202, 255, 255, 334, 355, 355, 370, 402, 402, 515, 515, 525, 525, 590, 590, 642, 700, 730, 742, 742, 756], "M": [28, 36, 40, 49, 69, 94, 151, 158, 185, 260, 266, 270, 309, 309, 320, 336, 420, 434, 515, 516, 573, 583, 620, 623, 627, 661, 711, 729, 736, 745], "L": [30, 34, 44, 46, 70, 94, 152, 156, 186, 263, 267, 269, 306, 308, 320, 338, 428, 431, 515, 516, 569, 593, 597, 615, 630, 665, 697, 730, 734, 754]}, "dispersion_cm-1": {"(ζ, 0, 0)": {"ζ = 0": [0, 0, 0, 30, 30, 71, 87, 110, 192, 202, 255, 255, 327, 355, 370, 392, 403, 403, 516, 516, 521, 584, 586, 642, 655, 679, 700, 731, 744, 744], "ζ = 1/4*": [24, 33, 39, 46, 52, 89, 104, 155, 196, 197, 258, 262, 314, 346, 349, 369, 412, 417, 515, 518, 551, 574, 600, 636, 642, 675, 705, 731, 740, 745], "ζ = 1/2": [28, 36, 40, 49, 69, 94, 151, 158, 185, 260, 266, 270, 309, 309, 320, 336, 420, 434, 515, 516, 573, 583, 620, 623, 627, 661, 711, 729, 736, 745]}, "(ζ, ζ, 0)": {"ζ = 0": [0, 0, 0, 30, 30, 71, 87, 110, 192, 202, 255, 255, 327, 355, 370, 392, 403, 403, 516, 516, 521, 584, 586, 642, 655, 679, 700, 731, 744, 744], "ζ = 1/3*": [31, 31, 44, 44, 71, 149, 149, 175, 186, 243, 250, 250, 301, 301, 364, 364, 368, 448, 493, 547, 571, 571, 615, 615, 649, 682, 682, 732, 732, 750], "ζ = 1/2": [28, 36, 40, 49, 69, 94, 151, 158, 185, 260, 266, 270, 309, 309, 320, 336, 420, 434, 515, 516, 573, 583, 620, 623, 627, 661, 711, 729, 736, 745]}, "(0, 0, ζ)": {"ζ = 0": [0, 0, 0, 30, 30, 71, 71, 144, 192, 202, 255, 255, 332, 355, 355, 370, 403, 403, 516, 516, 521, 521, 586, 586, 642, 700, 731, 744, 744, 754], "ζ = 1/4*": [11, 11, 35, 35, 53, 69, 69, 132, 193, 202, 255, 255, 333, 355, 355, 370, 403, 403, 515, 515, 523, 523, 588, 588, 642, 700, 731, 743, 743, 755], "ζ = 1/2": [12, 12, 41, 41, 66, 66, 98, 99, 194, 202, 255, 255, 334, 355, 355, 370, 402, 402, 515, 515, 525, 525, 590, 590, 642, 700, 730, 742, 742, 756]}}, "density_of_states": {"bin_width_cm-1": 40, "percent_of_modes": [8, 9, 4, 3, 7, 2, 8, 5, 7, 4, 4, 1, 4, 4, 7, 7, 4, 4, 10, 0]}, "mean_frequency_cm-1": 378, "mean_frequency_by_element_cm-1": {"Hg": 71, "As": 314, "O": 501}, "debye_temperature_of_the_mean_frequency_K": 724, "widest_gap_cm-1": 37, "branch_groups": [{"branches": 12, "range_cm-1": [0, 275], "kinetic_energy_percent": {"Hg": 50, "O": 26, "As": 25}}, {"branches": 6, "range_cm-1": [298, 455], "kinetic_energy_percent": {"O": 67, "As": 33}}, {"branches": 12, "range_cm-1": [492, 762], "kinetic_energy_percent": {"O": 91}}], "zero_point_energy_meV_per_atom": 70.2, "vibrational_free_energy_meV_per_atom": {"50 K": 69, "100 K": 66, "200 K": 53, "298 K": 33, "600 K": -63, "1000 K": -245}, "vibrational_entropy_J_per_K_mol_atoms": {"50 K": 4.2, "100 K": 8.6, "200 K": 16.3, "298 K": 22.8, "600 K": 37.4, "1000 K": 49.4}, "isochoric_heat_capacity_J_per_K_mol_atoms": {"50 K": 4.8, "100 K": 8.2, "200 K": 14.3, "298 K": 18.3, "600 K": 22.8, "1000 K": 24.1}, "isochoric_specific_heat_at_298_K_J_per_g_K": 0.282, "mean_on_site_force_constant_N_per_m": {"Hg": 104, "As": 573, "O": 271}, "rms_displacement_along_one_axis_at_298_K_Å": {"Hg": 0.144, "As": 0.07, "O": 0.083}, "rms_displacement_along_one_axis_at_0_K_Å": {"Hg": 0.043, "As": 0.033, "O": 0.053}, "rms_displacement_by_axis_at_298_K_Å": {"Hg": {"c": 0.076, "perpendicular to c": 0.168}, "As": {"c": 0.084, "perpendicular to c": 0.062}, "O": {"c": 0.092, "perpendicular to c": 0.079}}}, "ground_state": {"method": "r²SCAN", "program": "dft", "energy_above_hull_meV_per_atom": 0, "magnetic_order": "none"}, "notes_on_the_results": {"notes": ["The zone's boundary is listed only where a wave doubles the cell. The softest mode there has 81% of its kinetic energy on Hg and 12% on As, and moves the atoms mostly perpendicular to c. Hg moves furthest."]}, "run_times": {"this_property": ["r²SCAN single point, 9 runs (10 atoms, 192 k-points): 12 to 36 s each on 4 vCPUs (Intel Xeon), summing to 4.0 min.", "r²SCAN single point, 22 runs (20 atoms, 96 k-points): 17 to 28 s each on 16 vCPUs (Intel Xeon), summing to 8.5 min.", "r²SCAN DFPT permittivity and Born charges with their ground state (10 atoms, 144 k-points, 320-point k-mesh for the density and further k-points of its own for the field's response): 55 s on 4 vCPUs (AMD EPYC 9R45).", "phonopy, phonon spectrum and thermal properties from given force constants (10 atoms): 4 s on 4 vCPUs (AMD EPYC).", "phonopy, phonon density of states from given force constants (10 atoms): 3 s on 4 vCPUs (AMD EPYC).", "phonopy, phonon dispersion from given force constants (10 atoms): 2 s on 4 vCPUs (AMD EPYC).", "Together these used 2.6 vCPU-hours."]}}